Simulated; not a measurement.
{"formula": "Sr3Ni2O6", "space_group": "I4/mmm", "property": "Bader charges", "method": {"name": "r²SCAN+U (U = 2.4 eV on Ni), with Bader's analysis of the density", "program": "our DFT code", "known_error": "In our tests on over 100 crystals, our DFT code's and VASP's mean charges of an element differed by 0.01 e in the median, and by about 0.3 e at most, in perchlorates, where our DFT code's match a calculation with all the electrons."}, "notes": ["Sites are numbered by element in the order of the structure's list, and are given only where an element's atoms differ by 0.05 e or more.", "A Bader charge is not an oxidation state: in a salt it's usually smaller, and in an alloy it also counts how the atoms share the space.", "Our own script averages the atoms' charges, and gives any maximum of the density on a bond between two like atoms of a non-metal or metalloid to those atoms.", "Electrons between the atoms, as in an electride, count as an atom's unless the density has a maximum there.", "The remaining notes are on the crystal's structure and ground state.", "r²SCAN+U can choose the wrong magnetic order, or give one to a crystal that really has none."], "caution": "The crystal's structure or ground state is in some doubt; see the notes after the results.", "values": {"mean_charges_e": {"Sr": 1.59, "Ni": 1.32, "O": -1.24}, "charges_of_unlike_sites_e": {"O1": -1.31, "O2": -1.2}, "mean_basin_volumes_Å3": {"Sr": 15.8, "Ni": 9.1, "O": 13.3}}, "structure": {"cell": {"a": 3.808, "c": 20.081}, "sites": [["Sr", "2a", 0, 0, 0], ["Sr", "4e", 0, 0, 0.1808], ["Ni", "4e", 0, 0, 0.3989], ["O", "4e", 0, 0, 0.3037], ["O", "8g", 0, 0.5, 0.0853]], "relaxed_in": "r²SCAN+U (U = 2.4 eV on Ni)", "starting_structure": "a calculated one from the Alexandria database"}, "ground_state": {"method": "r²SCAN+U", "program": "our DFT code", "energy_above_hull_meV_per_atom": 55, "magnetic_order": "antiferromagnetic", "kind_of_order_is_decided_in_this_method": false}, "notes_on_the_results": {"notes": ["The remaining notes are on the crystal's structure and ground state.", "The crystal lies 55 meV per atom above another structure of this formula, one built by analogy with a form of Sr₃Co₂O₆, in space group R-3c.", "The magnetic order is undecided, since the lowest states are too close to rank with confidence.", "The Ni ions lie on a symmetry axis and, by a rough count from the net moment, may have their d level partly filled, and no run started from a Jahn–Teller distortion that alternates from ion to ion. So r²SCAN+U could have missed a gap that needs such a distortion, or an order of the orbitals or charges.", "The crystal comes out as a metal with its U, which suits insulators: a U favours moments, and an order of charges or orbitals that would open a gap can be missed."]}, "run_times": {"this_property": ["Our DFT code, r²SCAN+U single point with Bader charges (22 atoms, 392 k-points, spin-polarised): 41 s on 16 vCPUs (AMD EPYC)."]}}